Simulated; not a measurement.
{"formula": "Tb4Co3Ga16", "space_group": "P4/mmm", "property": "electric field gradients and quadrupole couplings", "method": {"name": "r²SCAN", "program": "our DFT code", "known_error": "In our tests on 74 crystals, 83 quadrupole couplings of various elements lay typically 10% from the measured ones, and within 25% four times in five, though small ones can be far off."}, "notes": ["The gradients are for atoms at rest. Vzz is the tensor's principal value of largest size. A coupling is the size of eQVzz/h, for the isotope's tabulated quadrupole moment Q (Stone, IAEA, INDC(NDS)-0833, 2021). A site's number counts its element's sites in the structure's order.", "In our tests on five metals of lanthanides with 4f in the core, each relaxed in both codes, our DFT code's and VASP's gradients at atoms other than the lanthanide and Pt differed by up to a quarter, and small ones and their asymmetries by more.", "Any hyperfine field from the 4f moments of Tb is left out.", "The remaining notes are on the crystal's structure and ground state.", "Tb is calculated as trivalent, with its 4f electrons held in the core, so their moment and levels are left out. Its PAW file is pslibrary's, regenerated with an added f projector that was set by agreement with VASP."], "caution": "Some of these results are doubtful; see the notes after them.", "structure": {"cell": {"a": 5.978, "c": 11.017}, "sites": [["Tb", "4i", 0, 0.5, 0.1954], ["Co", "1a", 0, 0, 0], ["Co", "2e", 0, 0.5, 0.5], ["Ga", "2g", 0, 0, 0.2191], ["Ga", "2h", 0.5, 0.5, 0.1931], ["Ga", "4j", 0.2809, 0.2809, 0], ["Ga", "8r", 0.2492, 0.2492, 0.3854]], "relaxed_in": "r²SCAN", "starting_structure": "a calculated one from the Materials Project"}, "values": {"sites": {"Tb": {"Vzz_1e21_V_per_m2": null}, "Co1": {"Vzz_1e21_V_per_m2": -1.2, "asymmetry": 0.0, "isotope": "59Co", "quadrupole_coupling_size_MHz": 12.2, "highest_NQR_line_MHz": 2.61}, "Co2": {"Vzz_1e21_V_per_m2": 1.09, "asymmetry": 0.2, "isotope": "59Co", "quadrupole_coupling_size_MHz": 11.1, "highest_NQR_line_MHz": 2.36}, "Ga1": {"Vzz_1e21_V_per_m2": -1.97, "asymmetry": 0.0, "Vzz_axis": "along c (towards a neighbouring Co)", "isotope": "69Ga", "quadrupole_coupling_size_MHz": 8.13, "highest_NQR_line_MHz": 4.07}, "Ga2": {"Vzz_1e21_V_per_m2": 6.42, "asymmetry": 0.0, "Vzz_axis": "along c", "isotope": "69Ga", "quadrupole_coupling_size_MHz": 26.6, "highest_NQR_line_MHz": 13.3}, "Ga3": {"Vzz_1e21_V_per_m2": 3.37, "asymmetry": 0.19, "Vzz_axis": "along c", "isotope": "69Ga", "quadrupole_coupling_size_MHz": 13.9, "highest_NQR_line_MHz": 7.01}, "Ga4": {"Vzz_1e21_V_per_m2": 13.2, "asymmetry": 0.35, "Vzz_axis": "at 87° to its shortest bond (to Co)", "isotope": "69Ga", "quadrupole_coupling_size_MHz": 54.5, "highest_NQR_line_MHz": 27.8}}}, "ground_state": {"method": "r²SCAN", "program": "our DFT code", "energy_above_hull_meV_per_atom": 0, "magnetic_order_without_4f_moments": "none"}, "notes_on_the_results": {"notes": ["In 10²¹ V/m², Vzz comes out as +4.09 (asymmetry 0.93) at Tb. That isn't given as a value, since the 4f electrons are frozen as a round shell, which leaves out their own gradient.", "By Löwdin's projections, Ga2's p orbital along the axis of Vzz holds 0.61 electrons, and the two across it 0.74 each on average; Ga3's p orbital along the axis of Vzz holds 0.69 electrons, and the two across it 0.73 each on average; Ga4's p orbital along the axis of Vzz holds 0.53 electrons, and the two across it 0.78 each on average. These counts move charge from anions to cations, so they compare only between sites with like neighbours, and to about 0.03 electron. In our tests such counts followed large changes of a gradient, but not always those of about 10%.", "At Co1 and Co2, a coarser mesh of k-points may change the gradient by up to a quarter, or by 0.04 × 10²¹ V/m² where it is small.", "Where the asymmetry is near 1, Vzz's sign and axis say little."]}, "run_times": {"this_property": ["Our DFT code, r²SCAN single point with electric field gradients, 2 runs (23 atoms): 24 s (216 k-points) and 40 s (486 k-points) on 16 vCPUs (AMD EPYC).", "Our DFT code, r²SCAN single point (23 atoms, 216 k-points): 29 s on 16 vCPUs (AMD EPYC).", "Together these used 25 vCPU-minutes."]}}